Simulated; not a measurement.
{"formula": "Fe5Ir", "space_group": "P4/mmm", "property": "relaxed structure and formation energy", "method": {"name": "r²SCAN", "program": "dft", "known_error": "On magnetic metals in our tests, it missed measured formation enthalpies by 0.08 eV per atom and volumes by 2% on average. Its competing phases and elements may have used one too. Put on one zero, their energies agreed within 0.13 meV per atom in nine of ten, but about one magnetic run in fifty ended in another state."}, "notes": ["A learned potential took the relaxation's first steps, and DFT finished it. No distortion of lower symmetry was looked for, except any that an order of spins or orbitals brings, so the crystal may be unstable against one.", "The values with spin–orbit coupling rest on a further run, with no atom moved and the spins started along c. All the others leave it out.", "The hull is built from a list of measured and predicted phases of these elements, in the same method. Most of those were relaxed by a learned potential and then loosely by DFT, which in a few left the potential's cell as it was.", "In our tests the cohesive energies of 22 transition metals missed by 0.4 eV per atom on average, and a compound carries its elements' errors in proportion.", "The states at the Fermi level are averaged over about 0.1 eV.", "A label such as Fe1 counts that element's sites, in the structure's order.", "The formation energy is relative to ferromagnetic bcc Fe and fcc Ir.", "r²SCAN puts the magnetic metals Cr, Fe and Co too low in energy beside many of their compounds, so one that has been made can seem unstable, most of all where that element is among its competing phases. In our tests, the formation energies of CoSb, Co₂P, Zr₂Co, HfCo₂, FeGe, FeSi and Cr₃Si lay about 0.1 to 0.2 eV per atom above measured ones, but those of Pt's alloys with Cr or Fe (CrPt₃, FePt, FePt₃ and Fe₃Pt) lay about as far below.", "The magnetic orders were compared without spin–orbit coupling, which is strong on Ir, and can change which is lowest.", "r²SCAN can give a metal moments that are too large, or that the real one lacks, and can choose the wrong order."], "values": {"formation_energy_eV_per_atom": -0.099, "energy_above_hull_meV_per_atom": 22, "cohesive_energy_eV_per_atom": 5.17, "band_gap_eV": 0.0, "states_at_fermi_level_per_eV_per_atom": 0.46, "unenhanced_sommerfeld_coefficient_mJ_per_K2_per_mol_of_atoms": 1.08, "density_g_per_cm3": 10.56, "volume_Å3_per_atom": 12.35, "magnetic_order": "ferromagnetic", "kind_of_order_is_decided_in_this_method": true, "net_moment_μB_per_formula_unit": 14.75, "formation_energy_with_spin_orbit_eV_per_atom": -0.098, "band_gap_with_spin_orbit_eV": 0.0, "states_at_fermi_level_with_spin_orbit_per_eV_per_atom": 0.5, "dimensions_of_bonding": 3, "is_polar": false, "nearest_neighbours_Å": {"Fe–Fe": 2.49, "Fe–Ir": 2.58}, "neighbours": {"Fe1": "14 Fe (8 at 2.49, 2 at 2.82 and 4 at 2.91 Å)", "Fe2": "9 Fe (4 at 2.50, 1 at 2.82 and 4 at 2.91 Å) and 4 Ir at 2.58 Å", "Fe3": "13 Fe (8 at 2.49 to 2.50 and 5 at 2.81 to 2.91 Å) and 1 Ir at 2.97 Å", "Ir": "10 Fe (8 at 2.58 and 2 at 2.97 Å) and 4 Ir at 2.91 Å"}, "lowest_mixture_of_other_formulas": [{"formula": "Fe13Ir3", "space_group": "P4/mmm", "share_of_atoms": 0.667, "formation_energy_eV_per_atom": -0.133, "structure_is_by_analogy": true}, {"formula": "Fe7Ir", "space_group": "Im-3m", "share_of_atoms": 0.333, "formation_energy_eV_per_atom": -0.096, "structure_is_by_analogy": true}], "energy_above_that_mixture_meV_per_atom": 22}, "structure": {"cell": {"a": 2.912, "c": 8.742}, "sites": [["Fe", "1a", 0, 0, 0], ["Fe", "2g", 0, 0, 0.3225], ["Fe", "2h", 0.5, 0.5, 0.1606], ["Ir", "1d", 0.5, 0.5, 0.5]], "relaxed_in": "r²SCAN", "before_relaxation": {"source": "a calculated one from the Alexandria database", "space_group": "P4/mmm", "cell": {"a": 2.887, "c": 8.832}, "sites": [["Fe", "1a", 0, 0, 0], ["Fe", "2g", 0, 0, 0.3191], ["Fe", "2h", 0.5, 0.5, 0.1603], ["Ir", "1d", 0.5, 0.5, 0.5]]}}, "notes_on_the_results": {"notes": ["Another structure of this formula, one from Alexandria in space group Cmmm, lies 20 meV per atom below the crystal. That structure has a formation energy of −0.119 eV per atom and 12.4 Å³ per atom, and is listed with 6 atoms in its primitive cell. On its own mesh of k-points, that structure's gap is zero in r²SCAN."]}, "run_times": {"relaxation_and_ground_state": ["The learned potential PET-OMat, first guess at the structure, which DFT may not use (6 atoms): 8 s on 4 vCPUs (AMD EPYC).", "r²SCAN single point, 18 runs: from 7 s (6 atoms, 588 k-points, light settings) to 37 s (12 atoms, 294 k-points, spin-polarised, light settings) on 4 vCPUs (AMD EPYC), summing to 6.0 min.", "r²SCAN single point, 14 runs (12 atoms, spin-polarised): from 10 s (294 k-points, light settings) to 23 s (400 k-points, light settings) on 16 vCPUs, summing to 3.4 min.", "r²SCAN relaxation (6 atoms, 486 k-points, spin-polarised, 6 steps): 22 s on 4 vCPUs (AMD EPYC).", "r²SCAN relaxation, 4 runs (spin-polarised): from 10 s (6 atoms, 1,152 k-points, 4 steps) to 41 s (12 atoms, 576 k-points, 6 steps) on 16 vCPUs (AMD EPYC), summing to 96 s.", "r²SCAN single point, 3 runs (spin-polarised, light settings): from 30 s (6 atoms, 588 k-points) to 58 s (12 atoms, 392 k-points) on 4 vCPUs (AMD EPYC), summing to 2.2 min.", "r²SCAN single point (12 atoms, 392 k-points, spin-polarised, light settings): 1.9 min on 16 vCPUs (AMD EPYC).", "r²SCAN single point with band energies (6 atoms, 1,152 k-points, bands at 288 k-points, spin-polarised): 13 s on 16 vCPUs (AMD EPYC).", "r²SCAN single point with density of states (6 atoms, 288 k-points, 2,304-point k-mesh for the density of states, spin-polarised): 21 s on 4 vCPUs (AMD EPYC).", "r²SCAN+SOC single point with density of states (6 atoms, 288 k-points, 2,304-point k-mesh for the density of states): 69 s on 16 vCPUs (AMD EPYC).", "Together these used 2.8 vCPU-hours."]}}